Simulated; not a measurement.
{"formula": "TaMoO4", "space_group": "I4_1md", "property": "piezoelectric response", "method": {"name": "r²SCAN+U (U = 2.7 eV on Mo), from the Berry phases and stresses of strained cells, the Born charges and the vibrations at Γ, at 0 K, with those charges from Berry phases, and with the electronic permittivity in HSE06, in its magnetic order", "program": "dft", "known_error": "In our tests of r²SCAN on three crystals like wurtzite, d₃₃ was 2 to 20% from the measured one, and a soft crystal's coefficients, or those whose electrons' and atoms' parts largely cancel, can be much further off; none of those tests was on a magnet."}, "notes": ["Perturbation theory here doesn't take r²SCAN with spin, so the electronic permittivity, on which k² and g rest in part, is HSE06's. In our tests HSE06's electronic permittivity was 5% below the measured one in MnO, and 7 to 25% below PBEsol+U's in four oxides.", "The coefficients are the independent ones of one domain, in Voigt's notation, with x along a and y in the plane of a and b. e is for a held strain, and d for a free crystal. Both change sign in the inverted crystal.", "The values leave out spin–orbit coupling.", "The remaining notes are on the crystal's structure and ground state.", "The gap in r²SCAN+U may be too narrow, but a U on Mo or W can also open a gap in a crystal that is really a metal.", "r²SCAN+U can choose the wrong magnetic order, or give one to a crystal that really has none.", "A U can give moments to a compound with one d electron that really has none, as it does the metal SrVO₃, and VO₂, whose ions really pair."], "caution": "Some of these results are doubtful; see the notes after them.", "values": {"largest_longitudinal_e_C_per_m2": 2.25, "largest_longitudinal_d_pC_per_N": 14.8, "largest_shear_d_pC_per_N": 16.4, "size_of_hydrostatic_d_pC_per_N": 5.8, "largest_longitudinal_g_mV_m_per_N": 54.6, "largest_thickness_coupling_k2_percent": 7.5, "largest_shear_thickness_coupling_k2_percent": 6.6, "largest_clamped_film_e31f_C_per_m2": 1.84, "largest_harvesting_figure_GPa": 12.0, "e_C_per_m2": {"e15": 0.69, "e31": 0.09, "e33": -2.25}, "d_pC_per_N": {"d15": 7.5, "d31": 4.5, "d33": -14.8}, "elastic_constants_GPa": {"C11": 589, "C12": 43.6, "C13": 186, "C33": 265, "C44": 92.0, "C66": 39.9}}, "structure": {"cell": {"a": 6.888, "c": 5.902}, "sites": [["Ta", "4a", 0, 0, 0], ["Mo", "4a", 0, 0, 0.4732], ["O", "8b", 0, 0.2853, 0.47], ["O", "8b", 0, 0.2933, 0.9969]], "relaxed_in": "r²SCAN+U (U = 2.7 eV on Mo)", "starting_structure": "a guess, made by putting other elements into another crystal's structure, and relaxing or resizing it with learned potentials"}, "ground_state": {"method": "r²SCAN+U", "program": "dft", "energy_above_hull_meV_per_atom": 205, "magnetic_order": "ferromagnetic"}, "notes_on_the_results": {"notes": ["Those differ slightly, which adds to the error of any difference between the runs, and can by itself fail a check.", "The longitudinal e is largest in size along c, at −2.25 C/m². Of that, −0.76 comes from the electrons with the atoms held, and −1.49 from the atoms' shifts, to which the vibration at 340 cm⁻¹ (82% O and 14% Mo, by kinetic energy) gives −1.10.", "A plate's most nearly longitudinal thickness vibration has a coupling k² of up to 7.5%, with the plate's normal along c. Along it, the static permittivity with the cell held is 26.7, and the stiffness against stretching is 265 GPa. A shear thickness vibration's k² is up to 6.6%, with the normal along (x, y, z) = (0.34, 0.34, 0.88). Its motion is along (x, y, z) = (−0.58, −0.58, 0.58), with an e of 1.18 C/m² in size and a stiffness at zero field of 66.5 GPa. The static permittivity along that normal is 33.2.", "In a film that its substrate holds in the plane, the transverse coefficient e₃₁,f, which is the charge on its faces for a stretch in the plane, is up to 1.84 C/m² in size, with the film's normal along (x, y, z) = (0.34, 0.00, 0.94). With that normal, e₃₁,f is +1.84 C/m² for a stretch along (x, y, z) = (0.00, 1.00, 0.00), against +0.41 for one across that. Of the +1.84, +0.70 comes from the electrons with the atoms held, and +1.14 from the atoms' shifts, to which the vibration at 340 cm⁻¹ (82% O and 14% Mo, by kinetic energy) gives +0.74. The harvesting figure e₃₁,f²/ε is up to 12.0 GPa, with the normal along (x, y, z) = (0.28, 0.00, 0.96), where e₃₁,f is 1.82 C/m² in size and the film's relative permittivity is 31.3.", "In size, the largest longitudinal d is 14.8 pC/N, along c. The largest voltage coefficient g of a plate with electrodes on its faces, which is d over the free crystal's permittivity, both along its normal, is 54.6 mV m/N, along c. The largest shear coefficient of any cut is 16.4 pC/N in size, with the field along any direction 32° from c, and the shear in a plane that contains the field. The hydrostatic coefficient, which is the polarisation that an equal pressure on all sides gives, is 5.8 pC/N in size. For a field along the polar axis, in whichever sense gives the larger result, the least of the three principal strain coefficients is −4.5 pC/N.", "A comparison in PBEsol, with a U of 4.38 eV on Mo, on the crystal relaxed again, gave no result. Under a small strain the magnetic atoms' orbitals changed their filling, so the response couldn't be followed. That relaxation, and any run in PBEsol with phonons or Berry phases, count in this record's times, but not in its values.", "The remaining notes are on the crystal's structure and ground state.", "The crystal lies 205 meV per atom above another structure of this formula, one from our own calculations in space group P-42_1m.", "The gap depends on the magnetic order: on the k-points of the final runs in r²SCAN+U, an order with opposed spins at +5.3 meV per Mo has a gap about 0.4 eV wider than the given order's."]}, "run_times": {"this_property": ["r²SCAN+U finite-difference Γ-point phonons with their ground state (12 atoms, 192 k-points, spin-polarised): 4.3 min on 16 vCPUs (AMD EPYC).", "r²SCAN+U single point with Berry-phase polarisation, 4 runs (12 atoms, spin-polarised): from 23 s to 57 s (both of those: 6×6×6 k-mesh) on 4 vCPUs, summing to 2.7 min.", "r²SCAN+U single point with Berry-phase polarisation, 16 runs (12 atoms, spin-polarised): from 12 s to 39 s (both of those: 7×7×7 k-mesh) on 16 vCPUs, summing to 6.2 min.", "HSE06 single point (12 atoms, 4×4×4 k-mesh, spin-polarised): 80 s on 16 vCPUs (AMD EPYC).", "HSE06 DFPT permittivity and Born charges with their ground state (12 atoms, 4×4×4 k-mesh, further k-points of its own for the field's response, spin-polarised): 5.2 min on 32 vCPUs (Intel Xeon).", "PBEsol+U single point (12 atoms, 4×4×4 k-mesh, spin-polarised): 6 s on 4 vCPUs (AMD EPYC).", "PBEsol+U search for the lowest filling of the orbitals, 2 runs (12 atoms, 3×3×3 k-mesh, spin-polarised, light settings): 6 to 61 s each on 4 vCPUs (AMD EPYC).", "PBEsol+U relaxation (12 atoms, 4×4×4 k-mesh, spin-polarised, 7 steps): 54 s on 4 vCPUs (AMD EPYC).", "PBEsol+U single point, 3 runs (12 atoms, spin-polarised): from 5 s (32 k-points, light settings) to 29 s (256 k-points) on 4 vCPUs (AMD EPYC), summing to 42 s.", "PBEsol+U single point with band energies, 2 runs (12 atoms, 256 k-points, spin-polarised): 23 s (bands at 20 k-points) and 44 s (bands at 51 k-points) on 4 vCPUs (AMD EPYC).", "PBEsol+U DFPT Γ-point phonons, permittivity and Born charges with their ground state (12 atoms, 192 k-points, 384-point k-mesh for the field's response in a reduced basis, 640-point k-mesh for the sum of the electric susceptibility, spin-polarised): 8.1 min on 16 vCPUs (Intel Xeon).", "PBEsol+U single point with Berry-phase polarisation, 4 runs (12 atoms, 6×6×6 k-mesh, spin-polarised): 50 s to 2.1 min each on 4 vCPUs, summing to 6.1 min.", "PBEsol+U single point with Berry-phase polarisation (12 atoms, 6×6×6 k-mesh, spin-polarised): 69 s on 16 vCPUs (AMD EPYC).", "Together these used 9.2 vCPU-hours."]}}